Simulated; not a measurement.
{"formula": "RbCaVS4", "space_group": "P2_1/m", "property": "Bader charges", "method": {"name": "r²SCAN+rVV10, with Bader's analysis of the density", "program": "our DFT code", "known_error": "In our tests on over 100 crystals, our DFT code's and VASP's mean charges of an element differed by 0.01 e in the median, and by about 0.3 e at most, in perchlorates, where our DFT code's match a calculation with all the electrons."}, "notes": ["A Bader charge is not an oxidation state: in a salt it's usually smaller, and in an alloy it also counts how the atoms share the space.", "Our own script averages the atoms' charges, and gives any maximum of the density on a bond between two like atoms of a non-metal or metalloid to those atoms.", "The remaining notes are on the crystal's structure and ground state.", "The gap in r²SCAN+rVV10 is typically 20 to 30% too narrow, by our tests."], "values": {"mean_charges_e": {"Rb": 0.84, "Ca": 1.54, "V": 1.6, "S": -1.0}, "mean_basin_volumes_Å3": {"Rb": 27.9, "Ca": 13.7, "V": 9.4, "S": 32.7}}, "structure": {"cell": {"a": 6.468, "b": 6.655, "c": 8.918, "beta": 108.51}, "sites": [["Rb", "2e", 0.2257, 0.25, 0.4334], ["Ca", "2e", 0.2713, 0.25, 0.9542], ["V", "2e", 0.7077, 0.25, 0.8223], ["S", "2e", 0.9035, 0.25, 0.0637], ["S", "2e", 0.9054, 0.25, 0.67], ["S", "4f", 0.5086, 0.0036, 0.2196]], "relaxed_in": "r²SCAN+rVV10", "starting_structure": "a calculated one from the Alexandria database"}, "ground_state": {"method": "r²SCAN+rVV10", "program": "our DFT code", "energy_above_hull_meV_per_atom": 4, "magnetic_order": "none"}, "run_times": {"this_property": ["Our DFT code, r²SCAN+rVV10 single point with Bader charges (14 atoms, 120 k-points): 18 s on 16 vCPUs (Intel Xeon)."]}}